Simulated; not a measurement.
{"formula": "Li2Cu2HfS4", "space_group": "C2/m", "property": "refractive index and optical absorption", "method": {"name": "r²SCAN by independent particles, moved to HSE06's gap, without excitons, local fields, phonons or spin–orbit coupling", "program": "dft", "known_error": "In our tests on 54 crystals with direct gaps over 1.2 eV, it missed the refractive index measured below the gap by 3% on average, while Abbe numbers were about a quarter too high, and absorption near the edge was often only half the measured."}, "notes": ["The onsets share the error of HSE06's gap. In our tests on nine compounds of Cu with an early transition metal, HSE06 was usually too wide, by 0.3 eV on average, and in two such oxides of Ag it was within 0.25.", "The remaining notes are on the crystal's structure and ground state.", "r²SCAN puts Cu's and Ag's filled d levels too high, so such a compound's gap is typically 0.6 to 1.1 eV too narrow, and can close."], "caution": "Some of these results are doubtful; see the notes after them.", "values": {"refractive_index_at_long_wavelengths": 2.69, "electronic_permittivity": 7.24, "refractive_index_at_589_nm": 3.01, "refractive_index_at_589_nm_by_polarisation": {"nearly perpendicular to the ab plane": 2.72, "along b": 3.05, "at 5° from a": 3.23}, "birefringence_at_long_wavelengths": 0.31, "birefringence_at_589_nm": 0.517, "abbe_number": null, "onset_of_direct_absorption_at_1_per_μm_eV": 1.69, "onset_above_band_gap_eV": 0.47, "onset_of_direct_absorption_at_10_per_μm_eV": 2.87, "direct_absorption_at_589_nm_per_μm": 3.1, "efficiency_of_an_ideal_solar_cell_0.5_μm_thick_by_direct_absorption_percent": 20.2}, "structure": {"cell": {"a": 13.732, "b": 3.645, "c": 7.035, "beta": 120.04}, "sites": [["Li", "4i", 0.1564, 0, 0.5322], ["Cu", "4i", 0.3224, 0, 0.0253], ["Hf", "2a", 0, 0, 0], ["S", "4i", 0.2182, 0, 0.2163], ["S", "4i", 0.4903, 0, 0.7364]], "relaxed_in": "r²SCAN", "starting_structure": "a calculated one, made by putting other elements into a structure from the Materials Project or the Crystallography Open Database and relaxing it with the learned potential PET-OMat"}, "ground_state": {"method": "r²SCAN", "program": "dft", "energy_above_hull_meV_per_atom": 33, "magnetic_order": "none"}, "notes_on_the_results": {"notes": ["Every transition is moved up by 0.68 eV, which makes the least direct gap 1.21 eV, as in HSE06. That is also its band gap.", "The transition across r²SCAN's least direct gap, at Γ, is weak: its Kane energy 2|p|²/m is 0.01 eV, as a mean over polarisations. The first transition at that point whose mean Kane energy is 1 eV or more lies 1.34 eV higher.", "Direct absorption that is under 1 per μm, but can still matter in a thick piece, begins at the least direct gap of 1.21 eV.", "Some polarisation reaches 1 per μm at 1.56 eV, and at 1.99 eV all of them do, a spread of 0.43 eV. The first polarisation lies along b and the last at 28° from c, 90° apart.", "Up to 8 eV, the mean ε₂, smoothed by 0.1 eV, has peaks of 9.0 at 3.3 eV and 8.2 at 6.1 eV.", "Light of 589 nm lies above the direct gap, so the index there is the real part of a complex one, which we haven't tested and which can change fast with the wavelength. The mean index rises by 0.1797 from 656 to 486 nm, for an Abbe number of 11.2, which doesn't count, since the crystal absorbs at or near those wavelengths.", "Sunlight (AM1.5G) offers 39.3 mA/cm² above the band gap of 1.21 eV, of which a film 500 nm thick on a mirror, with no reflection at its front, absorbs 24.2. With only the radiative loss of a perfect absorber with that gap, a film's efficiency would be 20.2%. That is as uncertain as the absorption near the edge.", "The shift exceeds the gap that it corrects, so the strength of the absorption near the edge is uncertain."]}, "run_times": {"this_property": ["HSE06 single point with band energies (9 atoms, 108 k-points, bands at 3 k-points): 19 s on 16 vCPUs (Intel Xeon).", "r²SCAN single point with independent-particle optics (9 atoms, 225 k-points, 84 bands, k·p interpolation between the k-points): 43 s on 4 vCPUs (AMD EPYC).", "r²SCAN single point with independent-particle optics (9 atoms, 225 k-points, 1 k-point for the optics, 18 empty bands): 28 s on 4 vCPUs (Intel Xeon).", "Together these used 9.8 vCPU-minutes."]}}